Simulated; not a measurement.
{"material": "amorphous SiO₂/largely crystalline HfO₂ with an oxide layer of 75% Yb and 25% Ta", "family": "dipole layers between amorphous silica and largely crystalline hafnia", "design": {"dopant": "Yb", "codopant": "Ta", "share": 25}, "added_cations_1e14_per_cm2": {"Ta": 1.81, "Yb": 5.44}, "method": "Learned potentials made this structure. NEP89 quenched the two films, and PET-MAD relaxed them, and then, with every mass set to 25 u, melted the middle of the stack at 5000 K, held it at 3200 K for 4.5 ps, cooled it to 1400 K in 9 ps and then to 100 K, and relaxed it. r²SCAN in VASP at 420 eV (PAW, Γ point, dipole correction) then relaxed it for up to 12 steps, towards 0.12 eV/Å. Atoms tagged 0 stayed where the potentials put them, and those tagged 2 moved as one body. A threshold shift is the vacuum step of a blank, which is the same stack with a layer of HfO₂, less this stack's. The learned potential is poor for open 4f shells, so it melted Lu in place of Yb, and only the DFT relaxation tells the two apart. There Yb is trivalent, with its 4f electrons held in the core, so their levels are left out of the gap. Our DFT code has no PAW file of Eu, Gd or Yb with 4f in the core, so VASP calculated these cells. The undoped ones are our DFT code's.", "check_against_measurements": "This method missed its check: for six elements, differences between mean shifts were 0.32 V off, where 0.25 was allowed and predicting no change gives 0.44. That supports a large change's direction, and not its size. The other quantities are unchecked. No measured shift was compared for Yb.", "limits": "There is no silicon channel, gate metal or fixed charge, and the layer was put at the interface by hand. The potentials have no explicit long-range electrostatics. PET-MAD's energies favour large dipoles more than r²SCAN's do, so it probably exaggerates differences between layers. The slab's free faces can set its gap. The melt's height is fixed by an assumed volume for each oxide, which the added thickness mostly repeats.", "note": "This is one small glass. Its step scatters from glass to glass by 0.6 to 1.2 V, depending on the layer, so only the mean of many is a prediction. A state's shares are of its weight inside VASP's PAW spheres, and another division would give other shares.", "zero_of_the_shifts": "The blank only adds HfO₂ to HfO₂, which should shift nothing, yet its vacuum step lies 0.26 ± 0.05 V from that of the stack with no layer, for an unknown cause. So the zero of these shifts is unsure by about that much, and those from the blank were mostly more negative than the measured ones.", "threshold_shift_of_all_cells_V": {"mean": 0.003, "standard_error": 0.075, "cells": 128, "mean_from_the_stack_with_no_layer": 0.268}, "r2SCAN": {"vacuum_step_hafnia_less_silica_eV": -2.777, "slab_gap_eV": 3.086, "highest_filled_state_shares": {"Si": 0.01, "O": 0.96, "Hf": 0.0, "Yb": 0.03, "Ta": 0.0}, "lowest_empty_state_shares": {"Si": 0.0, "O": 0.13, "Hf": 0.85, "Yb": 0.0, "Ta": 0.01}, "threshold_shift_V": 0.86, "largest_force_left_eV_per_angstrom": 0.113, "dopants": {"Ta": {"effective_coordination_number": 3.93, "oxygen_bond_angstrom": 1.885, "share_of_its_oxygens_on_Si": 0.22, "share_of_its_oxygens_on_Hf": 0.44}, "Yb": {"effective_coordination_number": 4.68, "oxygen_bond_angstrom": 2.158, "share_of_its_oxygens_on_Si": 0.64, "share_of_its_oxygens_on_Hf": 0.28}}, "Si_O_Si_bridges": 38, "oxygens_on_one_Si": 20, "O_O_bonds": 0}, "structure_from_the_learned_potentials": {"cell_angstrom": [10.5, 10.5, 29.0], "elements": "Si Si O O Si O Si O O O O O Si O O O Si O O O O Si O O Si O O O O O Si O O O O O O Si O O Si O O O Si O O O O O O Si O Si O O O Si O Si Si O Si Si Si Si Si O Si O Si O O O O Hf O Hf O O Hf O O Hf Hf Hf O Hf Hf O Hf O O O O O O O O Hf Hf O O O Hf Hf O Hf O O O O O Hf O O Hf Hf O O O Hf O O O O O Hf O O O Hf Hf O O O O Hf Hf Hf O O O O Yb Yb O O Yb O O O O O O Ta Yb Ta O O Yb Yb O O O O", "tags": "1110110010101001010011110011100110001110111001110010000001111010000001102221222211111211211112222121222122122211211222111121112111222122112121211111111111111111111111", "positions_angstrom": [[9.349, 2.152, 15.683], [6.565, 2.07, 14.206], [9.41, 7.642, 9.912], [8.092, 8.083, 7.625], [0.184, 2.678, 8.969], [4.687, 9.738, 15.266], [3.524, 4.917, 7.65], [3.116, 3.634, 6.706], [2.55, 1.217, 16.441], [4.098, 6.416, 5.159], [2.055, 5.777, 12.249], [0.769, 2.7, 5.73], [1.775, 10.488, 13.437], [2.774, 8.664, 6.129], [2.64, 6.227, 7.292], [7.503, 1.565, 9.647], [5.498, 5.743, 5.791], [10.414, 1.289, 9.783], [1.29, 6.825, 5.203], [4.812, 10.078, 5.723], [3.33, 1.975, 10.262], [4.232, 3.395, 10.096], [7.817, 8.048, 11.996], [3.996, 3.964, 11.616], [6.309, 0.128, 5.917], [5.06, 5.32, 7.297], [10.401, 7.807, 12.376], [4.66, 10.316, 10.568], [3.462, 4.465, 9.172], [6.863, 2.955, 7.36], [2.055, 2.389, 6.686], [4.987, 1.915, 8.739], [0.83, 0.566, 12.282], [10.346, 6.828, 7.544], [1.585, 2.335, 8.244], [8.13, 5.674, 8.638], [4.616, 9.449, 18.284], [10.078, 0.86, 11.3], [3.524, 4.319, 14.116], [6.619, 6.899, 5.735], [7.187, 4.939, 14.09], [0.31, 3.883, 10.014], [5.225, 8.095, 12.398], [3.594, 10.123, 8.158], [2.75, 7.057, 5.898], [8.181, 4.507, 11.062], [5.967, 3.898, 10.004], [9.251, 9.985, 11.229], [6.418, 1.572, 5.158], [9.166, 7.465, 5.303], [2.62, 9.206, 12.933], [3.431, 10.082, 6.551], [10.021, 4.987, 5.792], [7.791, 7.989, 6.018], [2.642, 0.963, 6.188], [6.151, 4.342, 5.184], [6.517, 0.387, 7.502], [6.453, 7.199, 11.99], [9.31, 2.165, 11.963], [4.035, 0.687, 9.411], [2.827, 4.423, 12.625], [9.66, 3.036, 7.713], [7.178, 5.166, 9.952], [9.029, 7.041, 8.464], [10.364, 6.546, 5.933], [6.956, 3.012, 5.727], [6.589, 1.735, 8.387], [8.534, 3.008, 5.33], [9.867, 3.431, 6.138], [6.715, 3.518, 13.39], [9.273, 8.363, 11.386], [7.341, 9.453, 5.464], [5.899, 7.374, 23.836], [8.291, 9.123, 21.829], [3.091, 0.373, 23.784], [6.111, 5.65, 19.617], [5.57, 2.124, 22.025], [9.708, 0.37, 22.314], [5.898, 0.374, 23.836], [3.042, 9.125, 21.827], [9.102, 0.364, 18.498], [6.542, 4.95, 15.534], [7.656, 9.414, 18.526], [3.64, 3.702, 18.461], [1.161, 1.771, 19.99], [7.042, 9.123, 23.414], [0.729, 5.93, 15.097], [8.727, 3.919, 18.632], [4.457, 7.374, 22.31], [2.046, 7.022, 19.311], [2.905, 8.803, 19.407], [10.212, 9.217, 17.984], [1.956, 3.715, 19.527], [5.57, 5.623, 22.024], [3.041, 2.125, 21.827], [0.649, 0.37, 23.84], [3.041, 5.627, 21.827], [2.899, 1.13, 13.795], [8.339, 3.875, 23.788], [6.029, 9.059, 19.737], [1.794, 5.621, 23.414], [5.898, 3.875, 23.838], [0.319, 9.122, 22.026], [0.332, 2.438, 15.111], [7.044, 5.623, 23.415], [1.794, 2.121, 23.414], [9.996, 3.839, 20.171], [7.043, 2.123, 23.415], [0.649, 3.872, 23.842], [3.09, 3.874, 23.783], [2.298, 0.205, 19.724], [7.758, 5.649, 18.262], [8.291, 2.125, 21.83], [0.985, 10.442, 16.73], [7.131, 7.375, 19.849], [3.091, 7.374, 23.786], [9.706, 7.371, 22.315], [4.458, 3.875, 22.31], [4.776, 3.855, 20.254], [9.95, 0.596, 20.273], [7.215, 4.025, 20.016], [0.803, 5.601, 19.753], [0.319, 5.622, 22.028], [9.068, 3.531, 16.58], [4.818, 5.238, 18.114], [9.88, 7.057, 20.05], [0.318, 2.122, 22.03], [2.304, 2.746, 14.88], [4.89, 2.139, 18.388], [4.564, 7.618, 20.151], [0.65, 7.371, 23.839], [1.795, 9.12, 23.414], [9.707, 3.871, 22.315], [6.374, 6.449, 10.527], [8.34, 7.374, 23.789], [8.34, 0.372, 23.787], [7.816, 1.987, 18.654], [8.76, 7.576, 18.467], [4.458, 0.375, 22.312], [6.187, 2.27, 19.935], [5.569, 9.124, 22.024], [9.42, 0.714, 16.458], [8.291, 5.626, 21.83], [5.63, 0.396, 20.363], [1.581, 7.356, 13.495], [4.666, 10.027, 12.615], [3.103, 3.81, 16.552], [6.582, 6.058, 13.143], [10.238, 4.174, 11.915], [10.358, 5.305, 17.941], [8.838, 5.003, 14.218], [0.431, 1.53, 18.169], [6.247, 1.11, 12.94], [1.563, 3.402, 12.942], [8.104, 1.901, 14.709], [3.963, 8.357, 16.248], [7.255, 2.51, 11.422], [9.719, 5.518, 15.949], [2.375, 8.985, 17.32], [1.007, 9.948, 14.799], [4.543, 5.367, 15.812], [4.575, 0.839, 16.722], [9.021, 7.136, 16.439], [3.231, 7.106, 15.102], [5.493, 2.08, 15.375], [5.297, 7.278, 16.762]]}, "structure_after_r2SCAN": {"cell_angstrom": [10.5, 10.5, 29.0], "elements": "Si Si O O Si O Si O O O O O Si O O O Si O O O O Si O O Si O O O O O Si O O O O O O Si O O Si O O O Si O O O O O O Si O Si O O O Si O Si Si O Si Si Si Si Si O Si O Si O O O O Hf O Hf O O Hf O O Hf Hf Hf O Hf Hf O Hf O O O O O O O O Hf Hf O O O Hf Hf O Hf O O O O O Hf O O Hf Hf O O O Hf O O O O O Hf O O O Hf Hf O O O O Hf Hf Hf O O O O Yb Yb O O Yb O O O O O O Ta Yb Ta O O Yb Yb O O O O", "tags": "1110110010101001010011110011100110001110111001110010000001111010000001102221222211111211211112222121222122122211211222111121112111222122112121211111111111111111111111", "positions_angstrom": [[9.344, 2.015, 15.573], [6.557, 1.993, 14.135], [9.421, 7.625, 9.914], [8.092, 8.083, 7.625], [0.176, 2.64, 8.952], [4.69, 9.601, 15.176], [3.524, 4.917, 7.65], [3.116, 3.634, 6.706], [2.498, 1.078, 16.393], [4.098, 6.416, 5.159], [2.162, 5.656, 12.171], [0.769, 2.7, 5.73], [1.778, 10.394, 13.368], [2.774, 8.664, 6.129], [2.64, 6.227, 7.292], [7.542, 1.537, 9.616], [5.498, 5.743, 5.791], [10.396, 1.233, 9.74], [1.29, 6.825, 5.203], [4.812, 10.078, 5.723], [3.225, 1.888, 10.2], [4.251, 3.265, 9.999], [7.88, 7.956, 12.061], [4.074, 3.77, 11.566], [6.309, 0.128, 5.917], [5.06, 5.32, 7.297], [10.461, 7.719, 12.344], [4.673, 10.269, 10.561], [3.488, 4.416, 9.163], [6.863, 2.955, 7.36], [2.055, 2.389, 6.686], [5.0, 1.926, 8.854], [0.866, 0.511, 12.215], [10.346, 6.828, 7.544], [1.585, 2.335, 8.244], [8.13, 5.674, 8.638], [4.529, 9.323, 18.133], [10.084, 0.812, 11.265], [3.583, 4.177, 14.05], [6.619, 6.899, 5.735], [7.189, 4.855, 14.058], [0.305, 3.828, 10.018], [5.267, 8.053, 12.402], [3.594, 10.123, 8.158], [2.75, 7.057, 5.898], [8.209, 4.487, 11.063], [6.027, 3.877, 9.952], [9.263, 9.929, 11.258], [6.418, 1.572, 5.158], [9.166, 7.465, 5.303], [2.636, 9.116, 12.881], [3.431, 10.082, 6.551], [10.021, 4.987, 5.792], [7.791, 7.989, 6.018], [2.642, 0.963, 6.188], [6.151, 4.342, 5.184], [6.517, 0.387, 7.502], [6.493, 7.147, 12.004], [9.333, 2.123, 11.933], [3.989, 0.629, 9.43], [2.904, 4.283, 12.547], [9.66, 3.036, 7.713], [7.195, 5.138, 9.937], [9.029, 7.041, 8.464], [10.364, 6.546, 5.933], [6.956, 3.012, 5.727], [6.589, 1.735, 8.387], [8.534, 3.008, 5.33], [9.867, 3.431, 6.138], [6.695, 3.452, 13.354], [9.304, 8.306, 11.395], [7.341, 9.453, 5.464], [5.75, 7.212, 23.686], [8.143, 8.961, 21.679], [2.943, 0.211, 23.634], [6.064, 5.475, 19.507], [5.421, 1.962, 21.875], [9.56, 0.208, 22.164], [5.75, 0.212, 23.686], [2.893, 8.962, 21.677], [9.015, 0.209, 18.347], [6.59, 4.841, 15.529], [7.558, 9.284, 18.432], [3.56, 3.56, 18.361], [1.033, 1.632, 19.862], [6.894, 8.961, 23.264], [0.721, 5.829, 15.028], [8.631, 3.748, 18.512], [4.308, 7.212, 22.16], [1.893, 6.898, 19.236], [2.779, 8.654, 19.264], [10.12, 9.064, 17.909], [1.862, 3.57, 19.414], [5.421, 5.461, 21.874], [2.892, 1.963, 21.677], [0.501, 0.208, 23.69], [2.892, 5.465, 21.677], [2.919, 1.02, 13.765], [8.191, 3.712, 23.638], [5.915, 8.909, 19.596], [1.646, 5.459, 23.264], [5.75, 3.713, 23.688], [0.171, 8.96, 21.876], [0.329, 2.321, 15.025], [6.895, 5.461, 23.265], [1.646, 1.959, 23.264], [9.885, 3.672, 20.058], [6.895, 1.96, 23.265], [0.5, 3.71, 23.692], [2.941, 3.711, 23.633], [2.15, 0.045, 19.58], [7.696, 5.49, 18.2], [8.142, 1.962, 21.68], [0.956, 10.31, 16.644], [7.005, 7.234, 19.717], [2.942, 7.212, 23.636], [9.558, 7.209, 22.165], [4.309, 3.712, 22.16], [4.681, 3.686, 20.142], [9.827, 0.448, 20.142], [7.121, 3.832, 19.889], [0.698, 5.439, 19.655], [0.17, 5.459, 21.878], [9.046, 3.37, 16.496], [4.754, 5.078, 18.029], [9.752, 6.889, 19.945], [0.17, 1.96, 21.88], [2.293, 2.645, 14.788], [4.797, 2.001, 18.277], [4.425, 7.508, 20.016], [0.502, 7.209, 23.689], [1.647, 8.958, 23.264], [9.558, 3.709, 22.165], [6.407, 6.417, 10.547], [8.191, 7.212, 23.639], [8.192, 0.21, 23.637], [7.712, 1.811, 18.539], [8.666, 7.46, 18.364], [4.31, 0.213, 22.162], [6.091, 2.094, 19.806], [5.42, 8.962, 21.874], [9.392, 0.566, 16.341], [8.142, 5.463, 21.68], [5.486, 0.233, 20.232], [1.657, 7.234, 13.397], [4.673, 9.971, 12.605], [3.062, 3.68, 16.463], [6.563, 6.007, 13.173], [10.246, 4.139, 11.893], [10.295, 5.123, 17.864], [8.843, 4.881, 14.141], [0.332, 1.395, 18.063], [6.234, 1.059, 12.859], [1.601, 3.313, 12.904], [8.098, 1.785, 14.604], [3.963, 8.226, 16.175], [7.277, 2.495, 11.372], [9.709, 5.385, 15.876], [2.299, 8.802, 17.201], [1.001, 9.861, 14.726], [4.563, 5.225, 15.744], [4.534, 0.715, 16.608], [8.965, 6.985, 16.38], [3.247, 6.95, 15.029], [5.503, 1.978, 15.326], [5.293, 7.14, 16.718]]}, "run_times": ["melt and quench of 2 cells with the learned potential PET-MAD, 64 runs (166 atoms): 2,061 to 5,567 s each on 4 vCPUs (AMD EPYC, Intel Xeon).", "r²SCAN relaxation in VASP, 128 runs (166 atoms): 935 to 7,889 s each on 16 vCPUs (AMD EPYC, Intel Xeon).", "HSE06 single point in VASP, 4 runs (166 atoms): 1,552 to 1,945 s each on 16 vCPUs (AMD EPYC)."]}